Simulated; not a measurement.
{"formula": "Sr2GdBiO6", "space_group": "P2_1/c", "property": "effective masses", "method": {"name": "r²SCAN without spin–orbit coupling or phonons, as the bare bands' conductivity masses, averaged over each edge's carriers at 300 K", "program": "The DFT code and BoltzTraP2 26.3.1", "known_error": "We have no test on magnets, whose masses depend strongly on the functional."}, "notes": ["A carrier's mass is the harmonic mean over directions.", "The distance to the next band is the least at one k-point, among the states within 0.1 eV of the edge.", "The moments are held in their order, which a real crystal may have lost at 300 K. Another order, even of nearly the same energy, can halve or double a heavy mass.", "Coordinates of k are in the reciprocal axes of the conventional cell.", "The remaining notes are on the crystal's structure and ground state.", "The gap in r²SCAN is typically 20 to 30% too narrow, by our tests.", "r²SCAN can choose the wrong magnetic order, or give one to a crystal that really has none."], "caution": "The crystal's structure or ground state is in some doubt; see the notes after the results.", "values": {"electron_mass_mₑ": 0.63, "electron_masses_by_direction_mₑ": {"along b": 0.59, "at 15° from the normal to the ab plane": 0.61, "at 15° from a": 0.71}, "electron_density_of_states_mass_mₑ": 0.64, "effective_density_of_conduction_states_at_300_K_per_cm3": 1.3e+19, "conduction_bottom_at": "Γ", "distance_to_the_next_conduction_band_of_its_spin_eV": 0.05, "hole_mass_mₑ": 1.8, "hole_masses_by_direction_mₑ": {"along b": 0.98, "along a": 1.6, "normal to the ab plane": 25}, "hole_density_of_states_mass_mₑ": 3.3, "effective_density_of_valence_states_at_300_K_per_cm3": 1.5e+20, "valence_top_at": "zone-boundary point k = (0.5, 0, 0)", "distance_to_the_next_valence_band_of_its_spin_eV": 0.03}, "structure": {"cell": {"a": 5.918, "b": 6.054, "c": 10.292, "beta": 124.91}, "sites": [["Sr", "4e", 0.2618, 0.0451, 0.7499], ["Gd", "2a", 0, 0, 0], ["Bi", "2d", 0.5, 0, 0.5], ["O", "4e", 0.1653, 0.0348, 0.2606], ["O", "4e", 0.2637, 0.6969, 0.0489], ["O", "4e", 0.3596, 0.2155, 0.0526]], "relaxed_in": "r²SCAN", "starting_structure": "a calculated one from the Materials Project"}, "ground_state": {"method": "r²SCAN", "program": "dft", "energy_above_hull_meV_per_atom": 0, "magnetic_order": "antiferromagnetic", "kind_of_order_is_decided_in_this_method": false}, "notes_on_the_results": {"notes": ["The remaining notes are on the crystal's structure and ground state.", "Learned potentials relaxed some other structures of this formula and put them higher, and DFT didn't calculate them, so one may still be lower.", "The magnetic order is undecided, since the lowest states are too close to rank with confidence.", "The gap depends on the order: in r²SCAN and on the same k-points, another state, with a net moment of 7.0 μB per formula unit, has a gap that is 0.12 eV narrower."]}, "run_times": {"this_property": ["r²SCAN single point with band energies, 5 runs (20 atoms, 140 k-points, spin-polarised): from 68 s (bands at 101 k-points) to 3.1 min (bands at 320 k-points) on 16 vCPUs (Intel Xeon), summing to 8.1 min.", "BoltzTraP2, band interpolation and Boltzmann transport (20 atoms, 16 bands, 627 irreducible k-points): 9 s on 4 vCPUs (Intel Xeon).", "Together these used 2.2 vCPU-hours."]}}